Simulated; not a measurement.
{"material": "amorphous SiO₂/largely crystalline HfO₂ with an oxide layer of 75% Pb and 25% V", "family": "dipole layers between amorphous silica and largely crystalline hafnia", "design": {"dopant": "Pb", "codopant": "V", "share": 25}, "added_cations_1e14_per_cm2": {"Pb": 5.44, "V": 1.81}, "method": "Learned potentials made this structure. NEP89 quenched the two films, and PET-MAD relaxed them, and then, with every mass set to 25 u, melted the middle of the stack at 5000 K, held it at 3200 K for 4.5 ps, cooled it to 1400 K in 9 ps and then to 100 K, and relaxed it. r²SCAN at 500 eV (PAW, Γ point, dipole correction) then relaxed it for up to 12 steps, towards 0.12 eV/Å. Atoms tagged 0 stayed where the potentials put them, and those tagged 2 moved as one body. The undoped stacks' and crystalline oxides' values were calculated beforehand in the DFT code, with the same PAW files. A threshold shift is the vacuum step of a blank, which is the same stack with a layer of HfO₂, less this stack's.", "check_against_measurements": "This method missed its check: for six elements, differences between mean shifts were 0.32 V off, where 0.25 was allowed and predicting no change gives 0.44. That supports a large change's direction, and not its size. The other quantities are unchecked. No measured shift was compared for Pb. No measured shift was compared for V.", "limits": "There is no silicon channel, gate metal or fixed charge, and the layer was put at the interface by hand. The potentials have no explicit long-range electrostatics. PET-MAD's energies favour large dipoles more than r²SCAN's do, so it probably exaggerates differences between layers. The slab's free faces can set its gap. The melt's height is fixed by an assumed volume for each oxide, which the added thickness mostly repeats.", "note": "This is one small glass. Its step scatters from glass to glass by 0.6 to 1.2 V, depending on the layer, so only the mean of many is a prediction. A state's shares are as the DFT code divides it among the atoms, and another division would give other shares.", "zero_of_the_shifts": "The blank only adds HfO₂ to HfO₂, which should shift nothing, yet its vacuum step lies 0.26 ± 0.05 V from that of the stack with no layer, for an unknown cause. So the zero of these shifts is unsure by about that much, and those from the blank were mostly more negative than the measured ones.", "threshold_shift_of_all_cells_V": {"mean": -0.784, "standard_error": 0.07, "cells": 127, "mean_from_the_stack_with_no_layer": -0.523}, "r2SCAN": {"vacuum_step_hafnia_less_silica_eV": -0.493, "slab_gap_eV": 1.924, "highest_filled_state_shares": {"Si": 0.0, "O": 0.93, "Hf": 0.04, "V": 0.0, "Pb": 0.02}, "lowest_empty_state_shares": {"Si": 0.0, "O": 0.25, "Hf": 0.03, "V": 0.72, "Pb": 0.01}, "threshold_shift_V": -0.88, "largest_force_left_eV_per_angstrom": 0.57, "dopants": {"Pb": {"effective_coordination_number": 3.48, "oxygen_bond_angstrom": 2.334, "share_of_its_oxygens_on_Si": 0.26, "share_of_its_oxygens_on_Hf": 0.74}, "V": {"effective_coordination_number": 3.95, "oxygen_bond_angstrom": 1.744, "share_of_its_oxygens_on_Si": 0.0, "share_of_its_oxygens_on_Hf": 0.89}}, "Si_O_Si_bridges": 45, "oxygens_on_one_Si": 6, "O_O_bonds": 0}, "structure_from_the_learned_potentials": {"cell_angstrom": [10.5, 10.5, 30.0], "elements": "Si Si Si O Si O Si O O O O Si Si Si Si O O Si O Si Si O O Si O Si O O Si O O Si O Si O Si Si O Si Si Si O O O O O O O O Si O O O O Si O O O O O O O O O O O O O O O O O O Hf Hf O O O O O O O O O Hf O O O O O O O O Hf O O O Hf O Hf O O Hf O Hf Hf Hf O O O Hf O O Hf Hf O O Hf O O Hf Hf O O O Hf Hf O O Hf Hf O Hf O O O O Hf Hf O O Hf O O V O O O Pb Pb O Pb Pb O V O Pb O O Pb O O O", "tags": "1011110001110111010111011010011010000100011100000101010010010000010101112111121121112221222121112212112211222222221122221121211112112121121212211111111111111111111", "positions_angstrom": [[2.803, 7.363, 11.407], [4.583, 10.281, 6.376], [5.464, 6.278, 11.276], [2.661, 0.137, 12.867], [0.092, 7.609, 12.591], [7.998, 4.421, 12.539], [7.96, 3.932, 8.762], [3.571, 0.845, 5.619], [2.392, 4.998, 7.881], [3.576, 0.122, 15.335], [5.775, 7.0, 9.868], [8.227, 5.943, 11.985], [2.43, 1.911, 6.135], [2.181, 10.462, 11.325], [5.015, 3.082, 10.779], [2.94, 0.763, 10.136], [4.439, 0.126, 7.979], [2.324, 0.637, 14.399], [9.932, 1.533, 7.635], [7.966, 3.082, 11.628], [9.497, 0.579, 11.498], [4.243, 7.003, 12.1], [4.771, 2.489, 9.157], [0.032, 9.283, 15.42], [5.325, 4.707, 10.883], [3.667, 1.329, 8.781], [2.991, 6.469, 10.062], [2.744, 3.464, 5.707], [8.448, 7.494, 6.933], [9.405, 6.537, 12.911], [0.67, 8.773, 16.843], [3.612, 7.319, 6.664], [1.574, 6.913, 12.375], [7.721, 10.218, 6.195], [0.664, 5.128, 6.015], [2.115, 6.365, 8.712], [6.062, 6.389, 8.402], [9.056, 2.029, 12.179], [2.249, 4.91, 6.256], [8.604, 1.15, 8.488], [9.87, 1.815, 6.031], [3.865, 2.783, 11.825], [10.256, 8.122, 11.019], [8.636, 6.277, 10.413], [9.361, 3.34, 5.694], [0.924, 1.578, 5.566], [7.606, 2.42, 8.304], [9.434, 7.773, 8.211], [8.337, 8.736, 5.893], [9.826, 7.179, 9.708], [4.711, 6.505, 7.542], [6.473, 2.423, 11.377], [7.852, 10.403, 7.808], [8.712, 9.979, 12.353], [9.651, 4.77, 6.437], [9.295, 4.494, 8.01], [0.62, 6.304, 9.326], [6.132, 10.405, 5.85], [3.072, 6.178, 5.607], [9.666, 4.977, 16.824], [4.128, 8.732, 6.077], [7.008, 7.414, 7.627], [8.808, 6.131, 6.103], [6.715, 4.896, 8.392], [2.352, 7.602, 7.673], [0.223, 8.416, 13.996], [8.712, 0.802, 5.452], [0.606, 0.381, 11.373], [2.51, 1.845, 7.763], [8.924, 0.715, 9.986], [6.759, 6.608, 12.225], [2.345, 2.228, 14.465], [8.65, 1.654, 24.475], [0.558, 5.148, 18.538], [5.943, 8.682, 19.144], [9.968, 10.269, 18.885], [1.699, 3.742, 17.191], [8.62, 3.405, 22.521], [8.794, 1.675, 16.615], [2.297, 1.291, 20.081], [0.965, 8.64, 24.548], [9.904, 8.586, 20.817], [6.57, 0.454, 14.684], [2.829, 4.982, 14.78], [4.774, 5.142, 23.005], [8.653, 8.646, 24.484], [8.617, 10.393, 22.529], [7.207, 3.26, 18.819], [5.894, 3.395, 22.708], [3.404, 1.646, 24.487], [8.622, 6.904, 22.519], [1.532, 6.779, 19.632], [0.65, 6.898, 22.719], [3.33, 7.025, 20.405], [4.569, 7.08, 18.835], [7.288, 1.59, 20.646], [3.405, 8.637, 24.475], [7.364, 6.895, 24.101], [1.739, 6.249, 17.126], [10.03, 5.15, 23.006], [4.235, 5.063, 17.177], [8.957, 9.526, 15.711], [7.358, 3.4, 24.101], [3.37, 6.876, 22.527], [8.37, 6.782, 20.373], [8.604, 10.447, 20.398], [10.03, 8.645, 23.018], [3.364, 10.399, 22.53], [3.365, 3.386, 22.521], [3.403, 5.133, 24.481], [10.03, 1.648, 23.013], [0.963, 1.648, 24.543], [0.96, 5.148, 24.539], [7.361, 10.397, 24.109], [5.788, 5.17, 18.621], [4.581, 1.568, 20.933], [0.642, 3.398, 22.722], [2.114, 10.393, 24.118], [6.214, 8.643, 24.533], [0.643, 10.395, 22.735], [8.543, 3.354, 20.452], [8.374, 3.528, 17.204], [6.209, 5.146, 24.53], [9.754, 1.663, 20.935], [8.65, 5.154, 24.472], [7.385, 0.1, 16.51], [5.891, 1.629, 19.195], [7.055, 6.991, 18.654], [1.717, 4.119, 19.798], [2.113, 6.89, 24.112], [0.448, 8.488, 18.986], [9.714, 5.15, 20.802], [4.773, 1.647, 23.011], [4.487, 10.42, 19.076], [6.211, 1.653, 24.534], [7.358, 8.654, 20.581], [2.24, 9.188, 19.977], [4.781, 8.641, 23.008], [3.308, 3.321, 20.433], [5.889, 10.396, 22.724], [4.588, 8.642, 20.9], [2.114, 3.394, 24.11], [5.896, 6.892, 22.71], [4.706, 3.318, 19.017], [2.67, 4.97, 16.482], [8.483, 3.706, 10.248], [6.9, 4.926, 16.928], [6.01, 1.562, 17.099], [0.476, 1.47, 17.671], [2.116, 3.798, 12.962], [5.98, 9.022, 16.974], [8.32, 6.806, 16.637], [4.967, 2.118, 15.224], [0.893, 0.128, 15.008], [3.31, 0.006, 20.425], [4.227, 5.202, 20.798], [3.993, 8.54, 16.191], [9.757, 3.359, 18.744], [7.224, 10.414, 18.717], [6.577, 10.092, 12.685], [2.551, 8.903, 11.008], [9.659, 6.914, 18.683], [7.144, 5.154, 20.38]]}, "structure_after_r2SCAN": {"cell_angstrom": [10.5, 10.5, 30.0], "elements": "Si Si Si O Si O Si O O O O Si Si Si Si O O Si O Si Si O O Si O Si O O Si O O Si O Si O Si Si O Si Si Si O O O O O O O O Si O O O O Si O O O O O O O O O O O O O O O O O O Hf Hf O O O O O O O O O Hf O O O O O O O O Hf O O O Hf O Hf O O Hf O Hf Hf Hf O O O Hf O O Hf Hf O O Hf O O Hf Hf O O O Hf Hf O O Hf Hf O Hf O O O O Hf Hf O O Hf O O V O O O Pb Pb O Pb Pb O V O Pb O O Pb O O O", "tags": "1011110001110111010111011010011010000100011100000101010010010000010101112111121121112221222121112212112211222222221122221121211112112121121212211111111111111111111", "positions_angstrom": [[2.829, 7.354, 11.367], [4.583, 10.281, 6.376], [5.49, 6.29, 11.275], [2.805, 0.214, 12.741], [0.138, 7.636, 12.434], [8.084, 4.429, 12.542], [7.96, 3.932, 8.762], [3.571, 0.845, 5.619], [2.392, 4.998, 7.881], [3.546, 0.366, 15.215], [5.806, 7.011, 9.865], [8.26, 5.96, 11.976], [2.43, 1.911, 6.135], [2.195, 10.453, 11.281], [5.053, 3.102, 10.739], [2.934, 0.745, 10.089], [4.439, 0.126, 7.979], [2.377, 0.833, 14.21], [9.932, 1.533, 7.635], [8.021, 3.089, 11.624], [9.516, 0.57, 11.486], [4.276, 7.051, 12.057], [4.771, 2.489, 9.157], [0.14, 9.529, 15.016], [5.358, 4.721, 10.867], [3.667, 1.329, 8.781], [3.033, 6.462, 10.023], [2.744, 3.464, 5.707], [8.448, 7.494, 6.933], [9.42, 6.633, 12.872], [0.923, 9.003, 16.324], [3.612, 7.319, 6.664], [1.564, 6.834, 12.24], [7.721, 10.218, 6.195], [0.664, 5.128, 6.015], [2.115, 6.365, 8.712], [6.062, 6.389, 8.402], [9.094, 2.022, 12.167], [2.249, 4.91, 6.256], [8.604, 1.15, 8.488], [9.87, 1.815, 6.031], [3.897, 2.784, 11.757], [10.276, 8.15, 10.897], [8.651, 6.267, 10.398], [9.361, 3.34, 5.694], [0.924, 1.578, 5.566], [7.606, 2.42, 8.304], [9.434, 7.773, 8.211], [8.337, 8.736, 5.893], [9.833, 7.153, 9.67], [4.711, 6.505, 7.542], [6.516, 2.448, 11.333], [7.852, 10.403, 7.808], [8.659, 9.95, 12.217], [9.651, 4.77, 6.437], [9.295, 4.494, 8.01], [0.621, 6.264, 9.305], [6.132, 10.405, 5.85], [3.072, 6.178, 5.607], [9.814, 5.285, 16.1], [4.128, 8.732, 6.077], [7.008, 7.414, 7.627], [8.808, 6.131, 6.103], [6.715, 4.896, 8.392], [2.352, 7.602, 7.673], [0.376, 8.62, 13.658], [8.712, 0.802, 5.452], [0.622, 0.368, 11.355], [2.51, 1.845, 7.763], [8.943, 0.745, 9.975], [6.782, 6.587, 12.225], [2.406, 2.428, 14.196], [8.869, 1.974, 23.683], [0.636, 5.452, 17.827], [6.074, 9.034, 18.322], [10.131, 10.563, 18.144], [1.926, 4.053, 16.535], [8.838, 3.725, 21.728], [8.891, 1.946, 15.743], [2.483, 1.602, 19.333], [1.184, 8.96, 23.756], [10.062, 8.925, 20.108], [6.527, 0.687, 14.011], [3.071, 5.136, 14.157], [4.993, 5.462, 22.213], [8.872, 8.966, 23.692], [8.836, 10.713, 21.736], [7.391, 3.509, 18.034], [6.113, 3.716, 21.916], [3.623, 1.967, 23.695], [8.842, 7.224, 21.727], [1.642, 7.044, 18.892], [0.868, 7.218, 21.927], [3.463, 7.43, 19.549], [4.303, 8.014, 17.84], [7.482, 1.903, 19.905], [3.624, 8.957, 23.683], [7.582, 7.215, 23.309], [1.819, 6.527, 16.34], [10.249, 5.47, 22.214], [4.382, 5.585, 16.631], [9.061, 9.648, 15.305], [7.577, 3.72, 23.309], [3.59, 7.196, 21.735], [8.442, 7.043, 19.63], [8.779, 10.734, 19.631], [10.249, 8.965, 22.226], [3.583, 10.719, 21.738], [3.584, 3.706, 21.729], [3.622, 5.453, 23.689], [10.249, 1.968, 22.221], [1.182, 1.968, 23.751], [1.179, 5.468, 23.747], [7.58, 10.717, 23.317], [6.01, 5.212, 17.866], [4.761, 1.901, 20.168], [0.861, 3.718, 21.93], [2.334, 10.714, 23.326], [6.433, 8.963, 23.74], [0.862, 10.715, 21.943], [8.734, 3.638, 19.681], [8.56, 3.768, 16.366], [6.428, 5.466, 23.738], [9.986, 1.95, 20.136], [8.869, 5.474, 23.68], [7.496, 0.396, 15.768], [6.069, 1.879, 18.464], [6.904, 7.143, 18.006], [1.819, 4.345, 19.052], [2.332, 7.21, 23.32], [0.592, 8.772, 18.338], [9.92, 5.468, 19.97], [4.992, 1.967, 22.219], [4.635, 10.748, 18.34], [6.43, 1.973, 23.742], [7.545, 8.927, 19.751], [2.385, 9.487, 19.353], [5.0, 8.961, 22.216], [3.478, 3.668, 19.631], [6.108, 10.717, 21.932], [4.8, 8.97, 20.138], [2.333, 3.714, 23.318], [6.114, 7.212, 21.918], [4.813, 3.498, 18.169], [2.854, 5.288, 15.842], [8.512, 3.717, 10.238], [7.013, 5.062, 16.098], [6.179, 1.856, 16.406], [0.834, 1.846, 17.317], [2.067, 3.858, 12.618], [6.229, 9.24, 16.223], [8.317, 7.082, 15.876], [4.931, 2.382, 14.644], [0.852, 0.43, 14.595], [3.499, 0.315, 19.702], [4.428, 5.586, 19.778], [4.07, 8.621, 15.685], [9.911, 3.624, 17.959], [7.375, 10.727, 17.981], [6.504, 10.187, 12.147], [2.538, 8.887, 10.978], [9.692, 7.255, 17.954], [7.364, 5.324, 19.717]]}, "run_times": ["melt and quench of 2 cells with the learned potential PET-MAD, 64 runs (163 atoms): 3,244 to 5,828 s each on 4 vCPUs (AMD EPYC, Intel Xeon).", "r²SCAN relaxation, 127 runs (163 atoms): 108 to 819 s each on 16 vCPUs (AMD EPYC, Intel Xeon).", "HSE06 single point, 4 runs (163 atoms): 756 to 891 s each on 16 vCPUs (AMD EPYC)."]}